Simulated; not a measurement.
{"formula": "Bi2Ge2Se5", "space_group": "P-3m1", "property": "quasiparticle band gap", "method": {"name": "G₀W₀ from r²SCAN, without phonons or spin–orbit coupling, but for the values that name the coupling", "program": "dft", "known_error": "In our tests on nine simple compounds of Tl, Pb or Bi, G₀W₀ from r²SCAN was 0.3 eV too wide on average with spin–orbit coupling."}, "notes": ["For the gap with spin–orbit coupling, each band edge is moved as the coupling moves it in r²SCAN.", "The DFT code gives the quasiparticle levels, and our own scripts extrapolate them in plane waves and k-points and interpolate them onto a denser mesh of k-points.", "The remaining notes are on the crystal's structure and ground state.", "The ground state's two gaps alone don't show whether spin–orbit coupling has inverted the bands."], "structure": {"cell": {"a": 4.061, "c": 16.313}, "sites": [["Bi", "2c", 0, 0, 0.3151], ["Ge", "2d", "1/3", "2/3", 0.0974], ["Se", "1a", 0, 0, 0], ["Se", "2d", "1/3", "2/3", 0.4128], ["Se", "2d", "1/3", "2/3", 0.8072]], "relaxed_in": "r²SCAN+rVV10", "starting_structure": "a calculated one, made by putting other elements into a structure from the Materials Project or the Crystallography Open Database and relaxing it with the learned potential PET-OMat"}, "values": {"band_gap_eV": 0.83, "gap_type": "direct", "valence_top_at": "Γ", "conduction_bottom_at": "Γ", "least_direct_gap_eV": 0.83, "numerical_error_eV": 0.06, "quasiparticle_weight_at_valence_top": 0.76, "quasiparticle_weight_at_conduction_bottom": 0.78, "gap_between_the_same_states_in_r²SCAN_eV": 0.62, "gap_between_the_same_states_with_bare_exchange_eV": 4.3, "band_gap_with_spin_orbit_eV": 0.45, "least_direct_gap_with_spin_orbit_eV": 0.45}, "ground_state": {"method": "r²SCAN+rVV10", "program": "dft", "energy_above_hull_meV_per_atom": 41, "band_gap_eV": 0.6, "band_gap_with_spin_orbit_eV": 0.23, "magnetic_order": "none"}, "notes_on_the_results": {"notes": ["G₀W₀ starts from r²SCAN without rVV10, whose gap on this structure is 0.62 eV.", "On 72 k-points, with the screening and the empty bands cut off at 100 eV, G₀W₀'s gap is an unconverged 0.66 eV. Extrapolating the mesh, from 36 and 72 points, changes that by +0.02 eV. Extrapolating the basis, by runs with harder PAW files and cutoffs of up to 260 eV on a coarser mesh, and by a remainder that is fitted to higher cutoffs in small cells, changes it by +0.15 eV. The numerical error is about ±0.06 eV, mostly from the basis.", "With the coupling, r²SCAN's least direct gap is 0.25 eV. Its bands are taken not to be inverted, since the states on the gap's two sides don't exchange their weights on the elements."]}, "run_times": {"this_property": ["G₀W₀@r²SCAN quasiparticle energies with their ground state, 3 runs (9 atoms): from 8 s (36 k-points, 598 bands, 100 eV screening cutoff) to 31 s (4 k-points, 2,295 bands, 260 eV screening cutoff) on 16 vCPUs (AMD EPYC), summing to 64 s.", "G₀W₀@r²SCAN quasiparticle energies with their ground state, 3 runs (9 atoms, 4 k-points): from 14 s (598 bands, 100 eV screening cutoff) to 45 s (1,198 bands, 165 eV screening cutoff) on 4 vCPUs (Intel Xeon), summing to 86 s.", "r²SCAN+rVV10 single point with band energies (9 atoms, 144 k-points, bands at 13 k-points): 11 s on 4 vCPUs (Intel Xeon 6975P-C).", "r²SCAN single point, 2 runs (9 atoms): 10 s (72 k-points) and 11 s (225 k-points) on 4 vCPUs (AMD EPYC).", "r²SCAN single point with band energies (9 atoms, 144 k-points, bands at 95 k-points): 12 s on 16 vCPUs (AMD EPYC).", "r²SCAN single point with band energies, 2 runs (9 atoms, 144 k-points): 12 s (bands at 20 k-points) and 13 s (bands at 15 k-points) on 4 vCPUs (AMD EPYC).", "r²SCAN+SOC single point with band energies, 2 runs (9 atoms, 98 k-points): 16 s (bands at 9 k-points) and 22 s (with a search for the band edges over many further k-points) on 16 vCPUs (Intel Xeon).", "r²SCAN single point with band energies (9 atoms, 98 k-points, bands at 9 k-points): 5 s on 4 vCPUs (AMD EPYC 9R45).", "Together these used 40 vCPU-minutes."]}}